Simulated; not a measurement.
{"formula": "TiVMo2O6", "space_group": "R3", "property": "band gap and magnetic moments under pressure", "method": {"name": "r²SCAN+U (U = 1.4 eV on Ti, 1 eV on V and 2.7 eV on Mo), from cells of slightly less and more volume with the shape and atoms relaxed, at 0 K", "program": "our DFT code", "known_error": "In our tests of r²SCAN on nine mostly stiff crystals without moments, the gap's dE/d ln V was on average 1.0 eV from the measured one and its dE/dP 7 meV per GPa, though a soft crystal's error per GPa can be many times that, and those tests say nothing of a magnet's slopes."}, "notes": ["The remaining notes are on the crystal's structure and ground state.", "In r²SCAN+U, our DFT code puts Mo₂O₃, of which our lists have no measured sample, 0.2 eV per Mo below a mixture of Mo and MoO₂, with the metal at its fitted energy. VASP, whose U acts on other orbitals, puts it 0.1 eV above. So the energy of a reaction in which trivalent Mo changes its valence is unsure by a few tenths of an eV per Mo, which can bear on the energy above the hull.", "The gap in r²SCAN+U may be too narrow, but a U on Mo or W can also open a gap in a crystal that is really a metal.", "r²SCAN+U can choose the wrong magnetic order, or give one to a crystal that really has none."], "caution": "The crystal's structure or ground state is in some doubt; see the notes after the results.", "structure": {"cell": {"a": 5.219, "c": 14.349}, "sites": [["Ti", "3a", 0, 0, 0], ["V", "3a", 0, 0, 0.4951], ["Mo", "3a", 0, 0, 0.3002], ["Mo", "3a", 0, 0, 0.8021], ["O", "9b", 0.0279, 0.3353, 0.0626], ["O", "9b", 0.0438, 0.6806, 0.5689]], "relaxed_in": "r²SCAN+U (U = 1.4 eV on Ti, 1 eV on V and 2.7 eV on Mo)", "starting_structure": "a calculated one from the Alexandria database"}, "values": {"gap_slope_with_pressure_meV_per_GPa": -8.4, "gap_slope_with_log_volume_eV": 1.63, "least_direct_gap_slope_with_log_volume_eV": 2.01, "log_moment_slope_with_log_volume": 0.41, "hydrostatic_bulk_modulus_GPa": 194}, "ground_state": {"method": "r²SCAN+U", "program": "our DFT code", "energy_above_hull_meV_per_atom": 30, "band_gap_eV": 1.19, "magnetic_order": "ferrimagnetic"}, "notes_on_the_results": {"notes": ["With 2% less and more volume (steps of 0.02 in ln V), and the shape and atoms relaxed, in the same magnetic order, the pressure changes by +4.06 and −3.71 GPa, which is a bulk modulus of 194 GPa. Each 1% of volume changes a by 0.32% and c by 0.37%.", "The r²SCAN+U gap changes by −30 meV when squeezed and by +35 meV when stretched, so dE/d ln V is 1.63 eV and dE/dP is −8.4 meV per GPa.", "The least direct gap changes by −40 meV when squeezed and by +41 meV when stretched, so its dE/d ln V is 2.01 eV and its dE/dP is −10.4 meV per GPa.", "The integral of the spin density's size, which is 0.83 μB per atom, changes by −0.84% when squeezed and by +0.81% when stretched, so d ln m/d ln V is 0.41. The net moment doesn't change.", "The remaining notes are on the crystal's structure and ground state.", "The lowest calculated mixture of competing phases rests on the fitted energy of Mo, with which that metal's compounds are usually off by 0.1 eV for each of its atoms, and seldom by over 0.3. Alloys and other metal-rich compounds of Mo are left out in r²SCAN+U, and one of them might lower the mixture."]}, "run_times": {"this_property": ["Our DFT code, r²SCAN+U relaxation in a fixed cell, 5 runs (10 atoms, 7×7×7 k-mesh, spin-polarised): from 13 s (1 step) to 24 s (5 steps) on 16 vCPUs (AMD EPYC), summing to 89 s.", "Our DFT code, r²SCAN+U single point with band energies, 3 runs (10 atoms, 7×7×7 k-mesh, bands at 54 k-points, spin-polarised): 12 to 14 s each on 16 vCPUs (AMD EPYC), summing to 38 s.", "Together these used 34 vCPU-minutes."]}}